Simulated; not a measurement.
{"formula": "Pm2GeI2", "space_group": "P-3m1", "property": "effective masses", "method": {"name": "r²SCAN+rVV10 without spin–orbit coupling or phonons, as the bare bands' conductivity masses, averaged over each edge's carriers at 300 K", "program": "Our DFT code and BoltzTraP2 26.3.1", "known_error": "We have no test with 4f electrons in the core, and in our tests on two lead chalcogenides, of whose gaps spin–orbit coupling takes much, masses without it were about four times the measured ones or more."}, "notes": ["A carrier's mass is the harmonic mean over directions.", "The distance to the next band is the least at one k-point, among the states within 0.1 eV of the edge.", "Real 4f levels, which are left out, can lie within the gap, and then take the place of a band edge.", "Spin–orbit coupling splits a degenerate valence top, and can make the holes' density-of-states mass lighter.", "The remaining notes are on the crystal's structure and ground state.", "Pm is calculated as trivalent, with its 4f electrons held in the core, so their moment and levels are left out. Its PAW file is pslibrary's, regenerated with an added f projector that was set by agreement with VASP.", "With spin–orbit coupling a gap in r²SCAN+rVV10 is usually too narrow, so it needn't be nearer the real one than the gap without.", "The ground state's values with spin–orbit coupling are our DFT code's without it, plus the changes that VASP finds in r²SCAN, since our DFT code can't add it with our PAW files that hold 4f electrons in the core."], "caution": "Some of these results are doubtful; see the notes after them.", "values": {"electron_mass_mₑ": 0.29, "electron_masses_by_direction_mₑ": {"in the ab plane": 0.21, "along c": 1.2}, "electron_density_of_states_mass_mₑ": 1.0, "effective_density_of_conduction_states_at_300_K_per_cm3": 2.6e+19, "conduction_bottom_at": "M", "distance_to_the_next_conduction_band_eV": 2.49, "hole_mass_mₑ": 1.0, "hole_masses_by_direction_mₑ": {"in the ab plane": 0.72, "along c": 7.6}, "hole_density_of_states_mass_mₑ": 2.0, "effective_density_of_valence_states_at_300_K_per_cm3": 6.9e+19, "valence_top_at": "Γ", "distance_to_the_next_valence_band_eV": 0.0}, "structure": {"cell": {"a": 4.316, "c": 10.746}, "sites": [["Pm", "2d", "1/3", "2/3", 0.1507], ["Ge", "1a", 0, 0, 0], ["I", "2d", "1/3", "2/3", 0.6601]], "relaxed_in": "r²SCAN+rVV10", "starting_structure": "a guess, made by putting other elements into another crystal's structure, and relaxing or resizing it with learned potentials"}, "ground_state": {"method": "r²SCAN+rVV10", "program": "our DFT code", "energy_above_hull_meV_per_atom": 0, "magnetic_order_without_4f_moments": "none"}, "notes_on_the_results": {"notes": ["Spin–orbit coupling, which is left out, takes much of r²SCAN+rVV10's gap, so the real masses may be far from these, and even several times lighter.", "Two bands meet at the valence top, to within 5 meV.", "Spin–orbit coupling, which is left out, may take much of so narrow a gap or invert it, which would make these masses false.", "The remaining notes are on the crystal's structure and ground state.", "Going by its neighbours Nd and Sm, Pm is probably divalent in salts such as its diiodide, but is held trivalent here. So this crystal may really lie above a mixture that holds Pm²⁺.", "The ground state's band edges weren't searched for again with spin–orbit coupling, so its gap with that may be too wide.", "In r²SCAN+rVV10, a gap as narrow as this crystal's is often half the real one, or less."]}, "run_times": {"this_property": ["Our DFT code, r²SCAN+rVV10 single point with band energies (5 atoms, 144 k-points, bands at 50 k-points): 11 s on 4 vCPUs (Intel Xeon).", "Our DFT code, r²SCAN+rVV10 single point with band energies, 5 runs (5 atoms, 144 k-points): from 7 s (bands at 169 k-points) to 19 s (bands at 320 k-points) on 16 vCPUs (Intel Xeon), summing to 64 s.", "BoltzTraP2, band interpolation and Boltzmann transport (5 atoms, 3 bands, 677 irreducible k-points): 43 s on 4 vCPUs (AMD EPYC).", "Together these used 21 vCPU-minutes."]}}